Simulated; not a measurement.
{"formula": "K2PtBr4", "space_group": "P4/mmm", "property": "surface energy and band edges", "of": {"face": "(1 0 0)", "termination": "half a plane of K, with 2 Br at 1.93 Å beneath it as cut"}, "method": {"name": "r²SCAN+rVV10 on a slab, with HSE06 for the band edges that are marked so", "program": "dft", "known_error": "In our tests on ten faces, ionisation energies were on average 0.4 eV off in HSE06 and 0.8 in r²SCAN, and up to 1.1 and 1.7 too low (MgO), and seven faces' affinities 0.3 and 0.4 eV off on average, and up to 0.9 and 1.2; the surface energy is untested."}, "notes": ["The cut leaves half of one plane on each side, and a face that ends in a whole plane can have very different values.", "The cut breaks 12.9 K–Br (3.35 Å) bonds per nm², for the two new faces together.", "The slab is bare and stoichiometric. A learned potential (PET-OMat) chose its cut and starting positions, from which r²SCAN+rVV10 relaxed it, with its middle held. A reconstruction may have been missed.", "The remaining notes are on the crystal's structure and ground state.", "In our tests on compounds of Rh, Ir, Pd, Pt or Au with oxygen or a halogen, the gap in r²SCAN+rVV10 was typically 30 to 50% narrower than HSE06's, which may itself be too wide.", "With spin–orbit coupling a gap in r²SCAN+rVV10 is usually too narrow, so it needn't be nearer the real one than the gap without."], "structure": {"cell": {"a": 7.329, "c": 4.235}, "sites": [["K", "2e", 0, 0.5, 0.5], ["Pt", "1a", 0, 0, 0], ["Br", "4j", 0.2364, 0.2364, 0]], "relaxed_in": "r²SCAN+rVV10", "starting_structure": "a calculated one from the Materials Project", "slab": {"atoms": 42, "thickness_A": 22.0, "surface_cell": {"a": 7.33, "b": 8.47, "gamma": 90.0}}}, "values": {"surface_energy_J_per_m2": 0.24, "ionisation_energy_eV": 4.53, "electron_affinity_eV": 2.89, "ionisation_energy_hse06_eV": 5.21, "electron_affinity_hse06_eV": 2.47, "gap_at_face_eV": 1.65, "tensile_surface_stress_averaged_over_directions_N_per_m": -0.2, "outer_atoms_move_out_from_slab_middle_A": {"K": -0.63}}, "ground_state": {"method": "r²SCAN+rVV10", "program": "dft", "energy_above_hull_meV_per_atom": 36, "magnetic_order": "none"}, "notes_on_the_results": {"notes": ["The values leave out spin–orbit coupling, which takes the crystal's gap from 1.65 to 1.41 eV, and can move both band edges."]}, "run_times": {"this_property": ["The learned potential PET-OMat, first guess at the structure, which DFT may not use (7 atoms): 10 s on 4 vCPUs (AMD EPYC).", "The learned potential PET-OMat, screening and relaxations of candidate slabs, 3 runs (at most 128 atoms): from 58 s (1 face) to 2.8 min (11 faces) on 16 vCPUs, summing to 4.8 min.", "r²SCAN+rVV10 relaxation in a fixed cell, 6 runs (cell with vacuum): from 17 s (28 atoms, 4 k-points, 4 steps) to 53 s (56 atoms, 4 k-points, 4 steps) on 16 vCPUs (Intel Xeon), summing to 3.2 min.", "r²SCAN+rVV10 single point, 7 runs (cell with vacuum): from 11 s (28 atoms, 9 k-points) to 28 s (56 atoms, 6 k-points) on 16 vCPUs (Intel Xeon), summing to 2.1 min.", "r²SCAN+rVV10 single point, 5 runs: from 14 s (7 atoms, 72 k-points) to 36 s (28 atoms, 4 k-points, cell with vacuum) on 4 vCPUs (Intel Xeon), summing to 2.0 min.", "r²SCAN+rVV10 single point with band energies, 3 runs (cell with vacuum): from 35 s (42 atoms, 9 k-points, bands at 16 k-points) to 68 s (56 atoms, 6 k-points, bands at 14 k-points) on 16 vCPUs (Intel Xeon), summing to 2.4 min.", "r²SCAN+rVV10 single point with band energies, 2 runs (7 atoms, bands at 1 k-point): 7 s (45 k-points) and 8 s (54 k-points) on 4 vCPUs (Intel Xeon).", "HSE06 single point with band energies (7 atoms, 54 k-points, bands at 3 k-points): 18 s on 16 vCPUs (Intel Xeon).", "HSE06 single point, 3 runs (4 k-points, cell with vacuum): from 60 s (28 atoms) to 2.9 min (42 atoms) on 16 vCPUs (Intel Xeon), summing to 4.9 min.", "Together these used 4.9 vCPU-hours.", "These runs were for 3 cuts of its faces together."]}}